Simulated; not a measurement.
{"formula": "KHg(SCN)3", "space_group": "P2_1/m", "property": "electric field gradients and quadrupole couplings", "method": {"name": "r²SCAN", "program": "dft", "known_error": "These runs use's own PAW data, which differ from the ground state's."}, "notes": ["The gradients are for atoms at rest. Vzz is the tensor's principal value of largest size. A coupling is the size of eQVzz/h, for the isotope's tabulated quadrupole moment Q (Stone, IAEA, INDC(NDS)-0833, 2021). A site's number counts its element's sites in the structure's order.", "Spin–orbit coupling is left out, which can move the gradients at and beside Hg. In our tests it moved some heavy elements' by next to nothing, and Bi's in Bi₂Se₃ by over half.", "We haven't compared a gradient at Hg with measurement, so the known error doesn't cover it.", "The remaining notes are on the crystal's structure and ground state.", "The gap in r²SCAN is typically 20 to 30% too narrow, by our tests."], "caution": "Some of these results are doubtful; see the notes after them.", "values": {"sites": {"K": {"Vzz_1e21_V_per_m2": -1.26, "asymmetry": 0.44, "isotope": "39K", "quadrupole_coupling_size_MHz": 1.83, "highest_NQR_line_MHz": 0.947}, "Hg": {"Vzz_1e21_V_per_m2": -36.2, "asymmetry": 0.17, "Vzz_axis": "towards a neighbouring S", "isotope": "201Hg", "quadrupole_coupling_size_MHz": 338, "highest_NQR_line_MHz": 170}, "C1": {"Vzz_1e21_V_per_m2": -3.26, "asymmetry": 0.12}, "C2": {"Vzz_1e21_V_per_m2": -3.24, "asymmetry": 0.13}, "C3": {"Vzz_1e21_V_per_m2": -3.36, "asymmetry": 0.02}, "N1": {"Vzz_1e21_V_per_m2": -6.35, "asymmetry": 0.0, "isotope": "14N", "quadrupole_coupling_size_MHz": 3.14, "highest_NQR_line_MHz": 2.36}, "N2": {"Vzz_1e21_V_per_m2": -6.41, "asymmetry": 0.41, "isotope": "14N", "quadrupole_coupling_size_MHz": 3.17, "highest_NQR_line_MHz": 2.7}, "N3": {"Vzz_1e21_V_per_m2": -6.28, "asymmetry": 0.37, "isotope": "14N", "quadrupole_coupling_size_MHz": 3.1, "highest_NQR_line_MHz": 2.61}, "S1": {"Vzz_1e21_V_per_m2": 20.2, "asymmetry": 0.96, "isotope": "33S", "quadrupole_coupling_size_MHz": 33.8, "highest_NQR_line_MHz": 19.4}, "S2": {"Vzz_1e21_V_per_m2": 20.0, "asymmetry": 0.1, "isotope": "33S", "quadrupole_coupling_size_MHz": 33.5, "highest_NQR_line_MHz": 16.8}, "S3": {"Vzz_1e21_V_per_m2": -21.3, "asymmetry": 0.85, "isotope": "33S", "quadrupole_coupling_size_MHz": 35.7, "highest_NQR_line_MHz": 19.9}}}, "structure": {"cell": {"a": 11.028, "b": 4.073, "c": 11.386, "beta": 115.49}, "sites": [["K", "2e", 0.2118, 0.25, 0.0957], ["Hg", "2e", 0.7753, 0.25, 0.3559], ["C", "2e", 0.4744, 0.25, 0.8559], ["C", "2e", 0.704, 0.25, 0.599], ["C", "2e", 0.9672, 0.25, 0.2146], ["N", "2e", 0.5874, 0.25, 0.8758], ["N", "2e", 0.7665, 0.25, 0.7118], ["N", "2e", 0.9405, 0.25, 0.1037], ["S", "2e", 0.0073, 0.25, 0.3726], ["S", "2e", 0.3145, 0.25, 0.829], ["S", "2e", 0.6063, 0.25, 0.4404]], "relaxed_in": "r²SCAN", "starting_structure": "a measured one from the Crystallography Open Database"}, "ground_state": {"method": "r²SCAN", "program": "dft", "energy_above_hull_meV_per_atom": 247, "magnetic_order": "none"}, "notes_on_the_results": {"notes": ["Where the asymmetry is near 1, Vzz's sign and axis say little."]}, "run_times": {"this_property": ["r²SCAN single point with electric field gradients (22 atoms, 80 k-points): 49 s on 4 vCPUs (Intel Xeon)."]}}